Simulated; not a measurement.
{"formula": "LuCu6O8I", "space_group": "Fm-3m", "property": "electric field gradients and quadrupole couplings", "method": {"name": "r²SCAN", "program": "dft", "known_error": "In our tests on 74 crystals, none a known magnet or with a U, 83 quadrupole couplings lay typically 10% from the measured ones, but small ones can be far off, and in four salts with nearly degenerate d orbitals Fe's Mössbauer splittings were mostly 1.6 to 3 times too large."}, "notes": ["The gradients are for atoms at rest. Vzz is the tensor's principal value of largest size. A coupling is the size of eQVzz/h, for the isotope's tabulated quadrupole moment Q (Stone, IAEA, INDC(NDS)-0833, 2021).", "Spin–orbit coupling is left out, which can move the gradients at and beside Lu and I. In our tests it moved some heavy elements' by next to nothing, and Bi's in Bi₂Se₃ by over half.", "The gradients are those of the magnetic state, whose order, uneven filling of the orbitals or slight distortion can give a site a gradient or an asymmetry that the structure's symmetry forbids. Where it makes a site's atoms differ, the largest is given. An NQR line leaves out the hyperfine field of that order, which would split it.", "The remaining notes are on the crystal's structure and ground state.", "Without a U, r²SCAN can turn an insulating oxide or halide with moments into a metal.", "r²SCAN can give a metal moments that are too large, or that the real one lacks, and can choose the wrong order."], "caution": "Some of these results are doubtful; see the notes after them.", "values": {"sites": {"Lu": {"Vzz_1e21_V_per_m2": 0.0}, "Cu": {"Vzz_1e21_V_per_m2": -6.74, "asymmetry": 0.05, "Vzz_axis": "along ⟨110⟩", "isotope": "63Cu", "quadrupole_coupling_size_MHz": 35.9, "highest_NQR_line_MHz": 17.9}, "I": {"Vzz_1e21_V_per_m2": 0.0}, "O": {"Vzz_1e21_V_per_m2": -11.0, "asymmetry": 0.0, "isotope": "17O", "quadrupole_coupling_size_MHz": 6.81, "highest_NQR_line_MHz": 2.04}}}, "structure": {"cell": {"a": 9.203}, "sites": [["Lu", "4a", 0, 0, 0], ["Cu", "24d", 0, 0.25, 0.25], ["I", "4b", 0.5, 0.5, 0.5], ["O", "32f", 0.1431, 0.1431, 0.1431]], "relaxed_in": "r²SCAN", "starting_structure": "a calculated one, made by putting other elements into a structure from the Materials Project or the Crystallography Open Database and relaxing it with the learned potential PET-OMat"}, "ground_state": {"method": "r²SCAN", "program": "dft", "energy_above_hull_meV_per_atom": 0, "magnetic_order": "ferromagnetic"}, "notes_on_the_results": {"notes": ["Among the atoms of Cu, Vzz lies along 6 different directions.", "By Löwdin's projections, Cu's d orbitals hold 9.26 electrons, and dxy + dx²−y² − (dxz + dyz)/2 − dz² is −0.57, with z along the axis of Vzz. These counts move charge from anions to cations, so they compare only between sites with like neighbours, and to about 0.03 electron. A positive imbalance makes Vzz more positive, but uneven p orbitals, which aren't counted, often outweigh it.", "At O, a coarser mesh of k-points may change the gradient by up to a quarter, or by 0.04 × 10²¹ V/m² where it is small."]}, "run_times": {"this_property": ["r²SCAN single point with electric field gradients, 2 runs (16 atoms, spin-polarised): 22 s (8×8×8 k-mesh) and 39 s (1,024 k-points) on 16 vCPUs (Intel Xeon).", "r²SCAN single point (16 atoms, 8×8×8 k-mesh, spin-polarised): 28 s on 16 vCPUs (Intel Xeon).", "Together these used 24 vCPU-minutes."]}}